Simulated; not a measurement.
{"formula": "Ba5In4Te4S7", "space_group": "Imm2", "property": "vacancy", "of": {"defect": "S vacancy", "site": ["S", "2b", 0, 0.5, 0.1831], "charge": 0}, "method": {"name": "r²SCAN+rVV10 supercell, relaxed in a fixed cell", "program": "dft", "known_error": "In 25 pure metals the vacancy's energy was 0.3 eV from the measured one on average and up to 1.1 eV off, and five vacancies other than O's in compounds with a gap were 0.2 to 1.1 eV too low; no alloy or metallic compound was checked, and of magnetic compounds only two oxides, whose O vacancies were 0.3 and 0.9 eV too high."}, "notes": ["It is in a supercell of 80 atoms that repeats every 11.5 Å.", "In the compound the chemical potential of S is at most its element's, and wherever it is lower, the vacancy costs less by as much.", "Only the neutral defect was calculated, though in a crystal with a gap a charged one may cost less.", "An element's sites are numbered in the order in which the structure lists them.", "The values leave out spin–orbit coupling.", "The remaining notes are on the crystal's structure and ground state.", "The gap in r²SCAN+rVV10 is typically 20 to 30% too narrow, by our tests."], "structure": {"cell": {"a": 4.391, "b": 39.104, "c": 7.361}, "sites": [["Ba", "2a", 0, 0, 0], ["Ba", "4d", 0, 0.1134, 0.1506], ["Ba", "4d", 0, 0.1846, 0.6505], ["In", "4d", 0, 0.302, 0.6298], ["In", "4d", 0, 0.4458, 0.0092], ["Te", "4d", 0, 0.0893, 0.6524], ["Te", "4d", 0, 0.2407, 0.0633], ["S", "2b", 0, 0.5, 0.1831], ["S", "4d", 0, 0.3418, 0.8835], ["S", "4d", 0, 0.3474, 0.3977], ["S", "4d", 0, 0.4476, 0.6744]], "relaxed_in": "r²SCAN+rVV10", "starting_structure": "a measured one from the Crystallography Open Database"}, "values": {"formation_energy_with_its_atom_put_in_its_element_eV": 1.91, "the_same_with_no_atom_moved_eV": 3.2, "element_as": "orthorhombic S₈ (space group Fddd)", "change_of_net_moment_muB": 0.0}, "ground_state": {"method": "r²SCAN+rVV10", "program": "dft", "energy_above_hull_meV_per_atom": 1, "magnetic_order": "none"}, "notes_on_the_results": {"notes": ["Of the sites that DFT relaxed, the cheapest is S1.", "Relaxing moves the nearest atoms: 2 In by 0.47 Å inwards. The only distance that shortens by 0.4 Å or more, to under 3.6 Å, is In–In, from 4.24 to 2.93 Å.", "The crystal's gap in r²SCAN+rVV10 is 1.66 eV, and the vacancy leaves no level deep in it, and no free electrons or holes. Its filled levels lie in the valence band or near it, so any electrons that it frees lie that low, which doesn't rule out a deep donor.", "A learned potential (PET-OMat) gave DFT its first guesses, and found no other low minimum by pushing the atoms around this vacancy. From the undistorted crystal, DFT reached the same energy. Also relaxed: S2, 0.35 eV higher (its largest move is In's 0.72 Å); S3 from its first guess, 0.49 eV higher (its largest move is In's 0.83 Å); S4, 0.94 eV higher (its largest move is In's 0.60 Å); S3 from a pushed guess, 1.90 eV higher."]}, "run_times": {"this_property": ["The learned potential PET-OMat, relaxations of a supercell with a vacancy (79 atoms, 4 defect positions): 64 s on 16 vCPUs (AMD EPYC).", "r²SCAN+rVV10 relaxation in a fixed cell, 10 runs (4 k-points): from 42 s (79 atoms, 5 steps) to 2.3 min (79 atoms, 14 steps) on 16 vCPUs (AMD EPYC), summing to 11 min.", "r²SCAN+rVV10 single point, 23 runs (79 atoms): from 31 s (4 k-points) to 90 s (4 k-points, spin-polarised) on 16 vCPUs (AMD EPYC), summing to 22 min.", "r²SCAN+rVV10 single point, 2 runs (20 atoms): 29 s (16 k-points) and 48 s (32 k-points) on 4 vCPUs (AMD EPYC).", "Together these used 9.3 vCPU-hours.", "Its runs, timed or not, include those on the perfect crystal, but not any shared ones behind its element's energy."]}}